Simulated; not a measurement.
{"formula": "BaMn2Bi2", "space_group": "I4/mmm", "property": "electric field gradients and quadrupole couplings", "method": {"name": "r²SCAN+rVV10", "program": "dft", "known_error": "In our tests on 74 crystals, none a known magnet or with a U, 83 quadrupole couplings lay typically 10% from the measured ones, but small ones can be far off, and in four salts with nearly degenerate d orbitals Fe's Mössbauer splittings were mostly 1.6 to 3 times too large."}, "notes": ["The gradients are for atoms at rest. Vzz is the tensor's principal value of largest size. A coupling is the size of eQVzz/h, for the isotope's tabulated quadrupole moment Q (Stone, IAEA, INDC(NDS)-0833, 2021, and for Bi arXiv:2503.19488). The gradients are calculated with harder PAW data than usual, which can change the gradients at elements other than Bi by about a tenth.", "Spin–orbit coupling is left out, which can move the gradients at and beside Bi. In our tests it moved some heavy elements' by next to nothing, and Bi's in Bi₂Se₃ by over half.", "The gradients are those of the magnetic state, whose order, uneven filling of the orbitals or slight distortion can give a site a gradient or an asymmetry that the structure's symmetry forbids. Where it makes a site's atoms differ, the largest is given. An NQR line leaves out the hyperfine field of that order, which would split it.", "The remaining notes are on the crystal's structure and ground state.", "The ground state's two gaps alone don't show whether spin–orbit coupling has inverted the bands.", "Without spin–orbit coupling, the gap in r²SCAN+rVV10 of a compound of Pb, Bi or Po can be far wider than the real one, as it is in PbTe and Bi₂Te₃.", "With spin–orbit coupling a gap in r²SCAN+rVV10 is usually too narrow, unless the bands are inverted, so it needn't be nearer the real one than the gap without.", "r²SCAN+rVV10 can choose the wrong magnetic order, or give one to a crystal that really has none."], "values": {"sites": {"Ba": {"Vzz_1e21_V_per_m2": -0.98, "asymmetry": 0.0, "isotope": "137Ba", "quadrupole_coupling_size_MHz": 5.56, "highest_NQR_line_MHz": 2.78}, "Mn": {"Vzz_1e21_V_per_m2": 1.4, "asymmetry": 0.0, "isotope": "55Mn", "quadrupole_coupling_size_MHz": 11.2, "highest_NQR_line_MHz": 3.36}, "Bi": {"Vzz_1e21_V_per_m2": 3.78, "asymmetry": 0.0, "Vzz_axis": "along c", "isotope": "209Bi", "quadrupole_coupling_size_MHz": 38.6, "highest_NQR_line_MHz": 6.43}}}, "structure": {"cell": {"a": 4.479, "c": 14.611}, "sites": [["Ba", "2a", 0, 0, 0], ["Mn", "4d", 0, 0.5, 0.25], ["Bi", "4e", 0, 0, 0.3679]], "relaxed_in": "r²SCAN+rVV10", "starting_structure": "a calculated one from the Materials Project"}, "ground_state": {"method": "r²SCAN+rVV10", "program": "dft", "energy_above_hull_meV_per_atom": 0, "magnetic_order": "antiferromagnetic"}, "notes_on_the_results": {"notes": ["By Löwdin's projections, Bi's p orbital along the axis of Vzz holds 1.39 electrons, and the two across it 1.40 each on average. These counts move charge from anions to cations, so they compare only between sites with like neighbours, and to about 0.03 electron. In our tests an imbalance of under 0.2 electron followed the gradient poorly."]}, "run_times": {"this_property": ["r²SCAN+rVV10 single point with electric field gradients (5 atoms, 288 k-points, spin-polarised, 800 eV cutoff): 77 s on 4 vCPUs (AMD EPYC).", "r²SCAN+rVV10 single point (5 atoms, 288 k-points, spin-polarised): 22 s on 4 vCPUs (Intel Xeon).", "Together these used 6.6 vCPU-minutes."]}}